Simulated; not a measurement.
{"formula": "Ag2PbPuBr8", "space_group": "P-1", "property": "relaxed structure and formation energy", "method": {"name": "r²SCAN+U (U = 1 eV on Pu)", "program": "dft", "known_error": "On 18 oxides and halides of Np and Pu in our tests, each left out of the fit of its elements' energies, it missed measured formation enthalpies by 0.04 eV per atom on average, but, partly against estimated enthalpies, it put some halides 0.05 to 0.27 too low."}, "notes": ["A learned potential took the relaxation's first steps, and DFT finished it. No distortion of lower symmetry was looked for, except any that an order of spins or orbitals brings, so the crystal may be unstable against one.", "The values with spin–orbit coupling rest on a further run, with no atom moved and the spins started along c. All the others leave it out. Without spin–orbit coupling, the formation energy of a compound of Pb or Bi is probably too low.", "The hull is built from a list of measured and predicted phases of these elements, in the same method. Most of those were relaxed by a learned potential and then loosely by DFT, which in a few left the potential's cell as it was.", "The energies of the metals with a U, and of O₂, F₂ and Cl₂, each have a shift that is fitted to measured formation enthalpies.", "The density takes Pu's mass number as 244.", "A label such as Br1 counts that element's sites, in the structure's order.", "Our list of phases has no other structure of this formula, so none was compared.", "The moments on plutonium are the spins alone, without the orbital moment, which opposes the spin and is usually as large or larger. The real moments on plutonium, and their order, may be quite different, or they may vanish. With five 5f electrons plutonium's real moment is about 1 μB at most, and with six it is zero, so a larger spin here doesn't mean a larger real moment.", "Plutonium has no stable isotope, so this crystal is radioactive.", "The formation energy isn't corrected for spin–orbit coupling.", "In our tests on NpO₂ and PuO₂, the gap in r²SCAN+U was 0.9 to 1.4 eV too narrow (against the measured gaps in McCleskey et al., J. Appl. Phys. 113, 013515, 2013).", "r²SCAN+U can choose the wrong magnetic order, or give one to a crystal that really has none."], "caution": "Some of these results are doubtful; see the notes after them.", "values": {"formation_energy_eV_per_atom": -1.063, "energy_above_hull_meV_per_atom": 29, "band_gap_eV": 0.31, "gap_is_direct": false, "least_direct_gap_eV": 0.34, "density_g_per_cm3": 5.39, "volume_Å3_per_atom": 33.53, "magnetic_order": "ferromagnetic", "kind_of_order_is_decided_in_this_method": false, "net_moment_μB_per_formula_unit": 4.0, "band_gap_with_spin_orbit_eV": 0.41, "dimensions_of_bonding": 3, "is_polar": false, "nearest_neighbours_Å": {"Ag–Br": 2.61, "Pu–Br": 2.75, "Pb–Br": 3.0}, "neighbours": {"Ag": "4 Br at 2.61 to 2.88 Å [AgBr₄, with angles of 97 to 144°]", "Pb": "6 Br (2 at 3.00, 2 at 3.05 and 2 at 3.10 Å) [PbBr₆ octahedron, angles 77 to 103°]", "Pu": "6 Br (2 at 2.75, 2 at 2.77 and 2 at 2.84 Å) [PuBr₆ octahedron, angles 86 to 94°]", "Br1": "1 Pu at 2.84 Å, 1 Ag at 2.88 Å and 1 Pb at 3.10 Å", "Br2": "1 Pu at 2.77 Å and 1 Pb at 3.05 Å", "Br3": "1 Ag at 2.61 Å and 1 Pu at 2.75 Å", "Br4": "2 Ag at 2.62 and 2.80 Å and 1 Pb at 3.00 Å"}, "shortest_distances_of_other_pairs_Å": {"Ag–Ag": 3.59}, "lowest_mixture_of_other_formulas": [{"formula": "Ag2Br3", "space_group": "Cm", "share_of_atoms": 0.417, "formation_energy_eV_per_atom": -0.392, "structure_is_from": "Alexandria"}, {"formula": "PuBr3", "space_group": "C2/m", "share_of_atoms": 0.333, "formation_energy_eV_per_atom": -1.983, "structure_is_from": "the Materials Project"}, {"formula": "PbBr2", "space_group": "C2/c", "share_of_atoms": 0.25, "formation_energy_eV_per_atom": -1.07, "structure_is_from": "our own calculations"}], "energy_above_that_mixture_meV_per_atom": 29}, "structure": {"cell": {"a": 6.896, "b": 7.069, "c": 8.892, "alpha": 71.67, "beta": 90.44, "gamma": 78.69}, "sites": [["Ag", "2i", 0.4959, 0.3138, 0.1909], ["Pb", "1a", 0, 0, 0], ["Pu", "1b", 0, 0, 0.5], ["Br", "2i", 0.094, 0.2572, 0.206], ["Br", "2i", 0.1249, 0.223, 0.6748], ["Br", "2i", 0.3717, 0.7612, 0.5166], ["Br", "2i", 0.4101, 0.7402, 0.0798]], "relaxed_in": "r²SCAN+U (U = 1 eV on Pu)", "before_relaxation": {"source": "a calculated one from the Alexandria database", "space_group": "P-1", "cell": {"a": 7.066, "b": 7.344, "c": 8.866, "alpha": 73.09, "beta": 89.94, "gamma": 78.02}, "sites": [["Ag", "2i", 0.4672, 0.34, 0.1837], ["Pb", "1a", 0, 0, 0], ["Pu", "1b", 0, 0, 0.5], ["Br", "2i", 0.0972, 0.246, 0.2116], ["Br", "2i", 0.1244, 0.2134, 0.6768], ["Br", "2i", 0.3636, 0.7639, 0.5285], ["Br", "2i", 0.4015, 0.7422, 0.0768]]}}, "notes_on_the_results": {"notes": ["The lowest orders that were compared lie within 1 meV per magnetic atom of each other, so in this method the crystal would order only below about 10 K, if at all, unless other pairs of spins couple more strongly.", "Through its 4 Br, Ag shares an edge with 1 Ag, and corners with 3 Pb and 2 Pu. Through its 6 Br, Pb shares edges with 2 Pu, and corners with 6 Ag. Through its 6 Br, Pu shares edges with 2 Pb, and corners with 4 Ag.", "The formation energy is relative to fcc Ag, fcc Pb, Pu's fitted energy and solid Br₂.", "The PbBr₂ in the mixture lies 8 meV per atom below a measured form, which is in space group Pnma (COD 9009196).", "The magnetic order is undecided, since the lowest states are too close to rank with confidence.", "Occupations of the f shells' natural orbitals, out of 1 for each spin, with U = 1 eV on Pu: Pu, majority 0.99 × 4, 0.32, 0.21, 0.09 and minority 0.11, 0.10, 0.08, 0.03 × 3, 0.00. These 5f orbitals are found without spin–orbit coupling, which would mix them, so the real states are combinations of them.", "The electrons with a U may settle in several states, and this is the lowest that a search found in this cell.", "The band gap runs from the top of the valence bands at the zone-boundary point k = (0.5, 0, −0.5) in the minority spin to the bottom of the conduction bands at the zone-boundary point k = (0.5, 0, 0) in the other. The least direct gap within one spin lies at the zone-boundary point k = (0.5, 0, −0.5). Here k is in the reciprocal axes of the conventional cell.", "Spin–orbit coupling changes the gap by at most a third, and on average narrows the direct gaps by under a third of the least one, so the bands are taken not to be inverted by it."]}, "run_times": {"relaxation_and_ground_state": ["The learned potential PET-OMat, first guess at the structure, which DFT may not use (12 atoms): 10 s on 4 vCPUs (Intel Xeon).", "r²SCAN+U single point, 4 runs (12 atoms, spin-polarised): from 37 s (18 k-points, light settings) to 13 min (24 k-points) on 4 vCPUs (Intel Xeon), summing to 16 min.", "r²SCAN+U single point, 14 runs (spin-polarised): from 31 s (12 atoms, 48 k-points, light settings) to 2.3 min (24 atoms, 24 k-points, light settings) on 16 vCPUs, summing to 18 min.", "r²SCAN+U search for the lowest filling of the orbitals, 2 runs (12 atoms, 8 k-points, spin-polarised, light settings): 32 s to 7.4 min each on 4 vCPUs (Intel Xeon).", "r²SCAN+U relaxation (12 atoms, 48 k-points, spin-polarised, 14 steps): 8.9 min on 16 vCPUs (Intel Xeon).", "r²SCAN+U single point with band energies, 3 runs (12 atoms, spin-polarised): from 75 s (40 k-points, bands at 14 k-points) to 91 s (120 k-points, bands at 29 k-points) on 16 vCPUs, summing to 4.3 min.", "r²SCAN+U+SOC single point with band energies, 2 runs (12 atoms, 40 k-points): 4.4 min (bands at 14 k-points) and 19 min (with a search for the band edges over many further k-points) on 16 vCPUs (Intel Xeon).", "Together these used 16 vCPU-hours."]}}